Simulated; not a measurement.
{"formula": "Zr4BiSbAs2", "space_group": "P-6m2", "property": "orbital make-up of the electronic states", "method": {"name": "r²SCAN, with Löwdin's projections of the states", "program": "our DFT code", "known_error": "In our tests on 61 crystals, our DFT code and VASP agreed within 0.05 eV on a centre and 1 point on a share nine times in ten, but another choice of orbitals often changes a share by 10 to 60% of itself, and typically moves a centre by 0.1 eV, or by 0.3 for an early metal's d and 0.7 for a metal's p."}, "notes": ["Our DFT code projects the states on free atoms' orbitals, made orthogonal by Löwdin's method, and our own script averages over energy, so counts and shares are approximate.", "A shell's centre is the mean energy of the middle 80% of its filled states, over all its element's atoms, and its marks are the means around their 10% and 90% points. Its count includes its share of the bonds, so a formally empty shell has one too.", "Energies are from the Fermi level, and states are counted down to −17 eV. A shell may have gaps between its marks, so its centre is a mean and needn't be a level. Weight in a distant band can pull a mark far out, and the centre too.", "Densities of states are of both spins, and are converged to about 5%, except beside narrow peaks and in dips. Those at the Fermi level are averaged over about 0.1 eV, so beside a steep edge they take in its tail.", "The rest of the states lies in shells that aren't named, such as most elements' outer s, or in no orbital, as between the atoms. Most metals' empty p shells aren't projected on, so their neighbours' counts and shares take in part of that weight.", "These states are calculated without spin–orbit coupling, which would split Bi 6p and Sb 5p."], "structure": {"cell": {"a": 3.95, "c": 13.48}, "sites": [["Zr", "2g", 0, 0, 0.3591], ["Zr", "2h", "1/3", "2/3", 0.1481], ["Bi", "1a", 0, 0, 0], ["Sb", "1d", "1/3", "2/3", 0.5], ["As", "2i", "2/3", "1/3", 0.2529]], "relaxed_in": "r²SCAN", "starting_structure": "a calculated one from the Open Quantum Materials Database"}, "values": {"filled_shells": {"Zr 4d": {"electrons_per_atom": 3.1, "centre_eV": -2.62, "lower_mark_eV": null, "upper_mark_eV": -0.5}, "Bi 6s": {"electrons_per_atom": 1.6, "centre_eV": -11.25, "lower_mark_eV": -11.9, "upper_mark_eV": -10.0}, "Bi 6p": {"electrons_per_atom": 3.6, "centre_eV": -2.84, "lower_mark_eV": -4.7, "upper_mark_eV": -1.1}, "Sb 5s": {"electrons_per_atom": 1.5, "centre_eV": -9.75, "lower_mark_eV": -10.3, "upper_mark_eV": -8.2}, "Sb 5p": {"electrons_per_atom": 3.7, "centre_eV": -2.96, "lower_mark_eV": -4.8, "upper_mark_eV": -1.4}, "As 4s": {"electrons_per_atom": 1.5, "centre_eV": -11.94, "lower_mark_eV": -12.4, "upper_mark_eV": -10.9}, "As 4p": {"electrons_per_atom": 3.7, "centre_eV": -4.04, "lower_mark_eV": -5.3, "upper_mark_eV": -2.7}}, "states_at_the_fermi_level_per_eV_per_atom": 0.28, "mean_states_per_eV_per_atom_in_ranges_from_the_fermi_level": {"−1.5 to 0 eV": 0.44, "−0.3 to 0 eV": 0.29, "0 to 0.3 eV": 0.26, "0 to 1.5 eV": 0.55}, "shares_at_the_fermi_level_percent": {"Zr 4d": 90, "As 4p": 2, "Bi 6p": 2, "Sb 5p": 2, "the rest": 4}, "states_at_the_fermi_level_per_eV_per_atom_of_its_element": {"Zr 4d": 0.5, "Bi 6s": 0.006, "Bi 6p": 0.043, "Sb 5s": 0.004, "Sb 5p": 0.037, "As 4s": 0.001, "As 4p": 0.022}}, "ground_state": {"method": "r²SCAN", "program": "our DFT code", "energy_above_hull_meV_per_atom": 0, "magnetic_order": "none"}, "notes_on_the_results": {"notes": ["Part of Zr 4d lies far down, among the s bands, which pull its lower mark down to −7.1 eV, so that isn't given as a value.", "Within 1.5 eV of the Fermi level the density of states, per eV and atom and averaged over about 0.1 eV, is highest (1.12) at the upper end of that range. Within 1.5 eV of the Fermi level it is lowest (0.24) at −0.10 eV."]}, "run_times": {"this_property": ["Our DFT code, r²SCAN single point with density of states (8 atoms, 300 k-points, 1,805-point k-mesh for the density of states): 67 s on 4 vCPUs (AMD EPYC)."]}}